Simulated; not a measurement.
{"formula": "Ba2Nd2Co4O11", "space_group": "P2/m", "property": "lattice thermal conductivity", "of": {"temperature_K": 300}, "method": {"name": "harmonic phonons by finite displacements in r²SCAN+U", "program": "Our DFT code for the forces and phonopy 4.13 for the interpolation, with our own scripts for the force constants and sums", "known_error": "In our tests of r²SCAN, 11 of 136 crystals with a measured structure had an imaginary mode, and in 7 crystals whose lowest mode was at 20i to 73i cm⁻¹, VASP's lay within 9 cm⁻¹ of it."}, "notes": ["Its magnetic state has less symmetry than its space group, as has any distortion that comes with it, which can split modes, and where it makes two kinds of one named point, the softer is listed.", "The electrons are smeared by 0.15 eV, which weakens any anomaly that comes from the Fermi surface.", "r²SCAN can invent an imaginary mode in a magnetic metal: in our test it gave a stable ferromagnet (hcp Co) a large one, in two programs.", "The k-points can move a metal's low modes far: in our tests a denser mesh raised one by half in one metal, and made a large imaginary one real in another.", "Wavevectors q are in the reciprocal axes of the conventional cell.", "Our tests of these vibrations against measurement had no crystal with a partly filled 4f shell in the core.", "The remaining notes are on the crystal's structure and ground state.", "A real form can lie above another if it is made at high pressure or temperature. DFT can also misrank two forms, as r²SCAN puts rutile above anatase, and hcp Co above bcc.", "Nd is calculated as trivalent, with its 4f electrons held in the core, so their moment and levels are left out. Its PAW file is pslibrary's, regenerated with an added f projector that was set by agreement with VASP.", "r²SCAN+U can choose the wrong magnetic order, or give one to a crystal that really has none.", "With a U, an order of the d orbitals can distort a crystal far more than it really does."], "caution": "Some of these results are doubtful; see the notes after them.", "values": {"conductivity_W_per_m_K": null}, "structure": {"cell": {"a": 7.672, "b": 3.935, "c": 7.871, "beta": 90.18}, "sites": [["Ba", "2m", 0.0002, 0, 0.7511], ["Nd", "2m", 0.4982, 0, 0.7699], ["Co", "2n", 0.2513, 0.5, 0.001], ["Co", "2n", 0.2535, 0.5, 0.4991], ["O", "1b", 0, 0.5, 0], ["O", "1e", 0.5, 0.5, 0], ["O", "1f", 0, 0.5, 0.5], ["O", "2m", 0.2691, 0, 0.9998], ["O", "2m", 0.3021, 0, 0.5011], ["O", "2n", 0.2937, 0.5, 0.7278], ["O", "2n", 0.2989, 0.5, 0.2731]], "relaxed_in": "r²SCAN+U (U = 2.3 eV on Co)", "starting_structure": "a measured one from the Crystallography Open Database"}, "ground_state": {"method": "r²SCAN+U", "program": "our DFT code", "energy_above_hull_meV_per_atom": 17, "magnetic_order_without_4f_moments": "antiferromagnetic"}, "notes_on_the_results": {"notes": ["Those differ slightly, which adds to the error of any difference between the runs, and can by itself fail a check.", "No conductivity was calculated, since the Boltzmann equation needs every phonon to be real.", "The imaginary modes weren't calculated again with more k-points, although too few can make one where the bands are steep.", "There are imaginary modes at 4 of the 8 wavevectors that were calculated. The lowest calculated mode is 339i cm⁻¹ at q = (0, 1/2, 1/2). It has 92% of its kinetic energy on O. O moves furthest. So the crystal, as calculated, would distort at 0 K. But the noise in the force constants is put at 0.82 eV/Å², far above the usual. With a Hubbard U that can mean that the slightest shifts rearrange the electrons, so that the forces aren't proportional to them. The size of that frequency then means little.", "With a Hubbard U, so large an imaginary mode, beside unusually noisy force constants, may mean that the electrons' calculated state is itself unstable, or nearly so, to an order of charges or orbitals that its cell or symmetry leaves out. It then doesn't show that the real crystal distorts. So none of its frequencies counts as a value.", "Its d or f orbitals are ordered, and how its modes split depends on which of their states the search found.", "The remaining notes are on the crystal's structure and ground state.", "The crystal's structure is within 0.1 Å of space group Pmmm.", "The crystal's relaxation began in space group Pmmm with 19 atoms in the primitive cell, and didn't keep that symmetry.", "Another structure of this formula, one from the Materials Project in space group I4/mmm, lies 9 meV per atom below the crystal.", "The crystal comes out as a metal with its U, which suits insulators: a U favours moments, and an order of charges or orbitals that would open a gap can be missed."]}, "run_times": {"this_property": ["Our DFT code, r²SCAN+U single point, 256 runs (spin-polarised): from 1.9 min (38 atoms, 96 k-points) to 42 min (76 atoms, 48 k-points) on 16 vCPUs, summing to 42 h.", "Our DFT code, r²SCAN+U single point, with its SCF unconverged, 18 runs (76 atoms, 48 k-points, spin-polarised): 49 min to 2.3 h each on 16 vCPUs (AMD EPYC), summing to 28 h.", "Our DFT code, r²SCAN+U single point, 9 runs (76 atoms, 48 k-points, spin-polarised): 2.2 to 9.4 h each on 32 vCPUs (Intel Xeon), summing to 43 h.", "phonopy, phonon spectrum and thermal properties from given force constants (19 atoms): 3 s on 4 vCPUs (AMD EPYC).", "phonopy, phonon density of states from given force constants (19 atoms): 2 s on 4 vCPUs (AMD EPYC).", "Together these used 2473 vCPU-hours."]}}